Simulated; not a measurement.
{"series": "Ions by the loss of CO from Ru(CO)X2, in the gas", "what_changes": "the ligand X", "about": "These values are gathered from the members' own records, and the series may have further members that aren't given here. A pair of members is compared in the methods that have both. The methods disagree on it if two put it in opposite orders, each by more than any stated margin, and it's otherwise too close to tell if one is within that margin. Signs are counted likewise. A percentage is null where the mean size is within the margin. Agreement between methods doesn't show that they're right.", "quantities": [{"quantity": "the threshold at 0 K of dissociative ionisation, in eV", "methods_and_checks": ["A threshold is the least energy that an electron has to bring for the parts at rest, with no barrier or resonance calculated, and a negative one means that the step gives out energy. Single points in PySCF, in a triple-zeta basis with diffuse functions (quadruple zeta for CCSD(T)), on ωB97X-D3(BJ) structures, with a shared spin–orbit shift and, unless the value is vertical, zero-point energy. A member may never have been made. Each ion has the lowest form that any start reached. Other isomers weren't searched for, and may lie lower. The check that follows covers only the members that are marked as within it. On 16 measured thresholds of dissociative ionisation (of halomethanes, three hydrides and three carbonyls), ωB97M-V is off by a mean of 0.25 eV (2.1%), which passes the limit of 3% that was set beforehand, as do its trends."], "members": [{"member": "e⁻ + Ru(allyl)2(CO) → Ru(allyl)2⁺ + CO + 2 e⁻ (X = allyl, allyl)", "note": "ωB97M-V lies 0.36 eV outside the other functionals' range for this value, so the main value is unsure. In smaller compounds of transition metals where it did so, CCSD(T) usually lay towards the others.", "ωB97M-V": 8.17, "PBE0-D3(BJ)": 8.53, "r²SCAN-D4": 8.75, "B2GP-PLYP-D3(BJ)": 8.7}, {"member": "e⁻ + RuH2(CO) → RuH2⁺ (rearranged) + CO + 2 e⁻ (X = H)", "note": "RuH2⁺ has 1 new H–H contact at a bonding distance (0.82 Å). So this value isn't comparable with an intact ion's. ωB97M-V is 0.42 eV from CCSD(T) for this value, so the main value is unsure. CCSD(T) is unsure, since its triples move it by 0.78 eV for this value.", "ωB97M-V": 9.51, "PBE0-D3(BJ)": 9.99, "r²SCAN-D4": 10.52, "B2GP-PLYP-D3(BJ)": 10.07, "CCSD(T)": 9.94}, {"member": "e⁻ + RuF2(CO) → RuF2⁺ + CO + 2 e⁻ (X = F)", "ωB97M-V": 11.21, "PBE0-D3(BJ)": 11.52, "r²SCAN-D4": 11.7, "B2GP-PLYP-D3(BJ)": 11.45, "CCSD(T)": 11.42}, {"member": "e⁻ + RuCl2(CO) → RuCl2⁺ + CO + 2 e⁻ (X = Cl)", "ωB97M-V": 10.91, "PBE0-D3(BJ)": 11.1, "r²SCAN-D4": 11.13, "B2GP-PLYP-D3(BJ)": 11.03, "CCSD(T)": 10.98}, {"member": "e⁻ + RuBr2(CO) → RuBr2⁺ + CO + 2 e⁻ (X = Br)", "note": "The methods disagree on the spin of RuBr2⁺: the sextet is lower in r²SCAN-D4, by up to 0.02 eV. The relaxed RuBr2⁺ is taken as the quartet in every method.", "ωB97M-V": 10.63, "PBE0-D3(BJ)": 10.8, "r²SCAN-D4": 10.83, "B2GP-PLYP-D3(BJ)": 10.72, "CCSD(T)": 10.65}, {"member": "e⁻ + RuI2(CO) → RuI2⁺ + CO + 2 e⁻ (X = I)", "note": "The methods disagree on the spin of RuI2⁺: the quartet is lower in ωB97M-V, by up to 0.16 eV. The relaxed RuI2⁺ is taken as the sextet in every method.", "ωB97M-V": 10.46, "PBE0-D3(BJ)": 10.46, "r²SCAN-D4": 10.47, "B2GP-PLYP-D3(BJ)": 10.35, "CCSD(T)": 10.25}, {"member": "e⁻ + Ru(acac)2(CO) → Ru(acac)2⁺ + CO + 2 e⁻ (X = acac, acetylacetonato)", "note": "In PBE0-D3(BJ) and r²SCAN-D4, Ru(acac)2⁺ slid away from the electronic state that it started in.", "ωB97M-V": 8.08, "PBE0-D3(BJ)": 8.13, "r²SCAN-D4": 8.17, "B2GP-PLYP-D3(BJ)": 8.41}, {"member": "e⁻ + Ru(Me-amd)2(CO) → Ru(Me-amd)2⁺ + CO + 2 e⁻ (X = Me-amd, N,N'-dimethylacetamidinato)", "note": "The methods disagree on the spin of Ru(Me-amd)2⁺: the quartet is lower in PBE0-D3(BJ) and r²SCAN-D4, by up to 0.07 eV. The relaxed Ru(Me-amd)2⁺ is taken as the doublet in every method.", "ωB97M-V": 7.68, "PBE0-D3(BJ)": 7.89, "r²SCAN-D4": 8.08, "B2GP-PLYP-D3(BJ)": 7.99}], "agreement": {"margin": 0.05, "all methods": {"on_each_member's_sign": {"agree": 8, "disagree": 0}, "on_each_pair's_order": {"agree": 27, "disagree": 0, "too_close_to_tell": 1}}, "PBE0-D3(BJ) against ωB97M-V": {"on_each_member's_sign": {"agree": 8, "disagree": 0}, "on_each_pair's_order": {"agree": 28, "disagree": 0}, "mean_difference": 0.221, "mean_absolute_difference_as_percent_of_the_mean_size": 2.3, "mean_absolute_difference_in_changes_between_members_as_percent_of_their_mean_size": 11.3}, "r²SCAN-D4 against ωB97M-V": {"on_each_member's_sign": {"agree": 8, "disagree": 0}, "on_each_pair's_order": {"agree": 27, "disagree": 0, "too_close_to_tell": 1}, "mean_difference": 0.375, "mean_absolute_difference_as_percent_of_the_mean_size": 3.9, "mean_absolute_difference_in_changes_between_members_as_percent_of_their_mean_size": 22.3}, "B2GP-PLYP-D3(BJ) against ωB97M-V": {"on_each_member's_sign": {"agree": 8, "disagree": 0}, "on_each_pair's_order": {"agree": 28, "disagree": 0}, "mean_difference": 0.259, "mean_absolute_difference_as_percent_of_the_mean_size": 3.0, "mean_absolute_difference_in_changes_between_members_as_percent_of_their_mean_size": 16.1}, "CCSD(T) against ωB97M-V": {"on_each_member's_sign": {"agree": 5, "disagree": 0}, "on_each_pair's_order": {"agree": 10, "disagree": 0}, "mean_difference": 0.104, "mean_absolute_difference_as_percent_of_the_mean_size": 1.8, "mean_absolute_difference_in_changes_between_members_as_percent_of_their_mean_size": 38.2}}}, {"quantity": "the threshold at 0 K of dissociative attachment, with the electron on what remains, in eV", "methods_and_checks": ["A threshold is the least energy that an electron has to bring for the parts at rest, with no barrier or resonance calculated, and a negative one means that the step gives out energy. Single points in PySCF, in a triple-zeta basis with diffuse functions (quadruple zeta for CCSD(T)), on ωB97X-D3(BJ) structures, with a shared spin–orbit shift and, unless the value is vertical, zero-point energy. A member may never have been made. Each ion has the lowest form that any start reached. Other isomers weren't searched for, and may lie lower. Thresholds of attachment aren't checked against measurements."], "members": [{"member": "e⁻ + Ru(allyl)2(CO) → Ru(allyl)2⁻ + CO (X = allyl, allyl)", "note": "ωB97M-V lies 0.35 eV outside the other functionals' range for this value, so the main value is unsure. In smaller compounds of transition metals where it did so, CCSD(T) usually lay towards the others.", "ωB97M-V": 0.57, "PBE0-D3(BJ)": 0.95, "r²SCAN-D4": 1.08, "B2GP-PLYP-D3(BJ)": 0.92}, {"member": "e⁻ + RuH2(CO) → RuH2⁻ + CO (X = H)", "ωB97M-V": 1.14, "PBE0-D3(BJ)": 1.67, "r²SCAN-D4": 1.98, "B2GP-PLYP-D3(BJ)": 1.74, "CCSD(T)": 1.45}, {"member": "e⁻ + RuF2(CO) → RuF2⁻ + CO (X = F)", "ωB97M-V": -1.09, "PBE0-D3(BJ)": -0.61, "r²SCAN-D4": -0.4, "B2GP-PLYP-D3(BJ)": -0.94, "CCSD(T)": -1.08}, {"member": "e⁻ + RuCl2(CO) → RuCl2⁻ + CO (X = Cl)", "ωB97M-V": -1.61, "PBE0-D3(BJ)": -1.02, "r²SCAN-D4": -0.77, "B2GP-PLYP-D3(BJ)": -1.29, "CCSD(T)": -1.46}, {"member": "e⁻ + RuBr2(CO) → RuBr2⁻ + CO (X = Br)", "ωB97M-V": -1.68, "PBE0-D3(BJ)": -1.06, "r²SCAN-D4": -0.78, "B2GP-PLYP-D3(BJ)": -1.29, "CCSD(T)": -1.49}, {"member": "e⁻ + RuI2(CO) → RuI2⁻ + CO (X = I)", "ωB97M-V": -1.76, "PBE0-D3(BJ)": -1.07, "r²SCAN-D4": -0.77, "B2GP-PLYP-D3(BJ)": -1.23, "CCSD(T)": -1.47}, {"member": "e⁻ + Ru(acac)2(CO) → Ru(acac)2⁻ + CO (X = acac, acetylacetonato)", "ωB97M-V": 0.57, "PBE0-D3(BJ)": 0.83, "r²SCAN-D4": 0.9, "B2GP-PLYP-D3(BJ)": 0.66}, {"member": "e⁻ + Ru(Me-amd)2(CO) → Ru(Me-amd)2⁻ + CO (X = Me-amd, N,N'-dimethylacetamidinato)", "note": "ωB97M-V lies 0.37 eV outside the other functionals' range for this value, so the main value is unsure. In smaller compounds of transition metals where it did so, CCSD(T) usually lay towards the others. The double hybrid lies 0.62 eV outside the other functionals' range for this value. Either side may be wrong, as where one determinant describes a species badly. Its own record has more doubts.", "ωB97M-V": 1.27, "PBE0-D3(BJ)": 1.64, "r²SCAN-D4": 1.8, "B2GP-PLYP-D3(BJ)": 2.42}], "agreement": {"margin": 0.05, "all methods": {"on_each_member's_sign": {"agree": 8, "disagree": 0}, "on_each_pair's_order": {"agree": 23, "disagree": 3, "too_close_to_tell": 2}}, "PBE0-D3(BJ) against ωB97M-V": {"on_each_member's_sign": {"agree": 8, "disagree": 0}, "on_each_pair's_order": {"agree": 23, "disagree": 0, "too_close_to_tell": 5}, "mean_difference": 0.49, "mean_absolute_difference_as_percent_of_the_mean_size": 40.5, "mean_absolute_difference_in_changes_between_members_as_percent_of_their_mean_size": 11.4}, "r²SCAN-D4 against ωB97M-V": {"on_each_member's_sign": {"agree": 8, "disagree": 0}, "on_each_pair's_order": {"agree": 23, "disagree": 1, "too_close_to_tell": 4}, "mean_difference": 0.704, "mean_absolute_difference_as_percent_of_the_mean_size": 58.1, "mean_absolute_difference_in_changes_between_members_as_percent_of_their_mean_size": 17.6}, "B2GP-PLYP-D3(BJ) against ωB97M-V": {"on_each_member's_sign": {"agree": 8, "disagree": 0}, "on_each_pair's_order": {"agree": 24, "disagree": 2, "too_close_to_tell": 2}, "mean_difference": 0.448, "mean_absolute_difference_as_percent_of_the_mean_size": 36.9, "mean_absolute_difference_in_changes_between_members_as_percent_of_their_mean_size": 23.8}, "CCSD(T) against ωB97M-V": {"on_each_member's_sign": {"agree": 5, "disagree": 0}, "on_each_pair's_order": {"agree": 7, "disagree": 0, "too_close_to_tell": 3}, "mean_difference": 0.19, "mean_absolute_difference_as_percent_of_the_mean_size": 13.0, "mean_absolute_difference_in_changes_between_members_as_percent_of_their_mean_size": 11.6}}}]}